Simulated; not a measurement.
{"property": "core-level binding energies and their shifts (XPS)", "molecule": "TiI4", "molecule_name": "titanium tetraiodide", "structure_from": "One conformer of a single free molecule, which r²SCAN+rVV10 in our DFT code relaxed from the learned potential OrbMol's. Some such vapours are largely dimers, and some of these compounds may never have been made.", "series": ["Core levels of compounds of Ti, as free molecules, changing the ligands", "Core levels of the compounds MI4, as free molecules, changing the central atom M"], "definition": "A binding energy is the energy that takes one electron out of that atom's core shell, with the other electrons relaxed and the nuclei held, as in the main line of an X-ray photoelectron spectrum (XPS). It counts from the vacuum level. A shift is this line less the other, so that a positive one is a higher binding energy. Its initial-state part is the change in the depth of the shell's Kohn–Sham level without a hole, and its final-state part is the rest, which is negative where the hole is better screened. Satellites, multiplets and vibrations are left out.", "method": "Plane-wave PAW DFT in VASP 6.6.1, in r²SCAN, HSE06, RPBE and PBEsol, all on that one structure, with a cutoff of 450 eV, real-space projectors, Gaussian smearing of 0.05 eV and a cube 15 Å wide, with the Coulomb kernel cut off. The PAW files are Ti_sv and I. Each energy is the difference of two self-consistent total energies, with and without the hole (ΔSCF). The hole is spherical and has no spin, and the rest of the core is frozen. The runs have no spin. The electron leaves the molecule. With a hole the bands' fillings are held, with few or no empty bands, so VASP's warnings of too few bands and of their order are expected. The energy is minimised until a step gains under 3 meV, or for at most 40 steps (twice, if those still gain over 30), in PBEsol from the ground state's orbitals, and then in each other functional from the last one's. That aims at the state which grows out of the ground state, though where the hole pulls an empty level down, electrons can drift into it. Charges are Bader's, from critic2, and count the hole's own. They're only a rough guide to a shift, since a hole makes its atom's basin swell, and the border between two atoms of one element moves easily.", "scale": "The calculation gives only differences, so each functional is made to match one measured line of each element, which no shift depends on: Ti 2p3/2 at 453.8 eV from the Fermi level in titanium (as given by the X-Ray Data Booklet), with HSE06 made to match r²SCAN on TiCl4 gas instead; I 3d5/2 at 627.56 eV in HI gas (as given by Beach, 1985). ", "known_errors": "Our lab check was on free molecules. r²SCAN missed 90 measured shifts between two gases or two atoms of one by 0.14 eV on average, or 7% of their mean size (HSE06 by 0.16 eV, RPBE by 0.21 eV and PBEsol by 0.17 eV), and by 0.8 at most, and had the right sign in 86 of the 86 of 0.2 eV or more. That met our own marks. A transition metal's own line in a compound is less sure: r²SCAN missed 6 measured shifts of Ti, Cr, Fe and Co between gases by 0.45 eV on average, or 18% (HSE06 by 0.30 eV). The scale of Ti is set in a metallic crystal, and carries over to other materials less well. On such scales r²SCAN's binding energies of gases were off from measurements by -0.1 to +0.1 eV for Sn, -1.2 to -0.3 eV for Ti, -1.1 to -0.3 eV for Cr, +0.3 to +0.4 eV for Fe and +0.2 to +0.9 eV for Co (at most 0.3%), and no other element was tested. A distance between such a line and another element's has that error too, and shifts between like compounds should be surer. On the molecules by which we chose the PAW files, r²SCAN's shifts differed on average from those of all-electron PySCF, whose whole core relaxes, by 0.09 eV for Ti (3%; 3 molecules; 0.10 eV in the final-state part alone) and 0.05 eV for I (1%; 3 molecules; 0.32 eV in the final-state part alone). A line also depends on its structure: bonds 0.02 Å shorter moved one molecule's Hf 4f by 0.22 eV.", "second_code": "PySCF repeated the shifts on the same structures, also with a spherical hole that has no spin, but always in the line's own shell, and with the whole core relaxed. Its r²SCAN has all electrons, scalar relativity (X2C), and Dyall's triple-zeta basis, with its core functions on the hole's atom. That missed 84 of our check's measured shifts by 0.14 eV on average, or 7%, where VASP's r²SCAN missed them by 0.13.", "lines": [{"line": "Ti 2p3/2", "atom": "Ti1", "which_is": "Ti bonded to 4 I", "atoms_like_it_with_itself": 1, "bond_lengths_ang": {"I": [2.54, 2.54, 2.54, 2.54]}, "binding_energy_eV": {"r²SCAN": 463.14, "HSE06": 463.08, "RPBE": 462.77, "PBEsol": 462.82}, "shifts": [{"from": "free TiCl4's Ti bonded to 4 Cl", "eV": {"r²SCAN": -1.81, "HSE06": -1.88, "RPBE": -1.82, "PBEsol": -1.73}, "initial-state_part_in_r²SCAN_eV": -0.76, "final-state_part_in_r²SCAN_eV": -1.05}], "that_shift_in_PySCF": {"eV": {"r²SCAN": null}, "why_null": {"r²SCAN": "It didn't converge with the hole on its atom."}}, "in_r²SCAN": {"bader_charge_without_and_with_the_hole_e": [1.62, 1.28]}}, {"line": "I 3d5/2", "atom": "I2", "which_is": "I bonded to Ti", "atoms_like_it_with_itself": 4, "bond_lengths_ang": {"Ti": [2.54]}, "binding_energy_eV": {"r²SCAN": 626.15, "HSE06": 626.2, "RPBE": 626.07, "PBEsol": 626.17}, "shifts": [{"from": "free HI's I bonded to H", "eV": {"r²SCAN": -1.41, "HSE06": -1.36, "RPBE": -1.49, "PBEsol": -1.39}, "initial-state_part_in_r²SCAN_eV": 0.05, "final-state_part_in_r²SCAN_eV": -1.46}], "that_shift_in_PySCF": {"eV": {"r²SCAN": -1.31}}, "in_r²SCAN": {"bader_charge_without_and_with_the_hole_e": [-0.41, 0.16]}}], "agreement_of_the_functionals": {"shifts_whose_sign_they_agree_on": 2, "shifts_whose_sign_they_disagree_on": 0, "their_mean_span": "0.14 eV, or 9% of the shifts' mean size"}, "structure": {"about": "In Å. The atoms with lines are numbered.", "atoms": ["Ti1 0.00 0.00 0.00", "I2 0.28 1.78 -1.80", "I -2.44 -0.70 0.13", "I 0.73 0.95 2.24", "I 1.43 -2.02 -0.58"]}, "run_times": ["a molecule's ground state and core hole in PySCF, in r²SCAN, 2 runs (5 atoms): 162 to 799 s each on 16 vCPUs (AMD EPYC)."]}